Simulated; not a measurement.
{"formula": "Cu3Al", "space_group": "Pmmn", "property": "barrier to an atom's migration", "of": {"atom": "Cu", "mechanism": "vacancy", "path": "the easiest that leads in all three directions"}, "method": {"name": "r²SCAN in a supercell, on paths from nudged elastic bands in the learned potential PET-MAD", "program": "The DFT code, with UPET 0.3.1 and ASE 3.30 for the paths", "known_error": "For vacancies in eight pure metals in our tests, plain r²SCAN missed measured barriers by 0.12 eV on average."}, "notes": ["The barrier is the least energy, above the lowest form of one isolated vacancy, at which the hops that were found join into one network in three directions. The energy to make the vacancy, its binding to other defects, and zero-point motion are left out.", "The supercell has 64 atoms and repeats every 9.8 Å, with the crystal's lattice held. The vacancy is neutral, since the crystal is a metal.", "The potential's own values, the neighbours at the saddle and the size corrections come from structures that the learned potential PET-MAD relaxed and DFT didn't. The potential was trained on r²SCAN.", "Each energy has its own size correction, for the strain between the defect and its periodic copies, which the potential finds in a cell of 256 atoms.", "An element's sites are numbered in the order in which the structure lists them.", "Fixed settings of the search for hops, unless a run says otherwise: BFGS relaxes the defect's forms to 0.015 eV/Å or for 150 steps, whichever comes first. A band starts with 5 to 9 images between its ends, and has springs of 1 eV/Å² and the improved tangent. FIRE moves it to 0.3 eV/Å or for 25 steps, and then, with its top image climbing and looser limits for the others, to 0.04 eV/Å or for 80 steps. A band that passes a resting place is split there. A top image that hasn't settled is then moved on its own, by BFGS. A hop is given up if its ends relax to other places, if over 0.12 eV/Å is left on its top image, or if an atom jumps over 2.2 Å between images. In a larger cell BFGS relaxes each form and saddle to 0.01 eV/Å or for 110 steps, with a saddle kept from moving along its band. Any band still running 120 minutes into the search is stopped, and so is any relaxation at 180 minutes.", "Fixed settings of DFT's correction of a hop: it takes up to 10 quasi-Newton steps, which start from the potential's force constants and move no atom over 0.2 Å. They end once the next is predicted to change the energy by under 0.02 eV, or 0.06 after the last that is allowed, and that change is added. A saddle whose first forces reach 0.15 eV/Å (rms) is also tested by a step off it, if any step is left."], "caution": "Some of these results are doubtful; see the notes after them.", "values": {"barrier_in_all_three_directions_eV": 0.97, "hops_calculated_in_DFT": [{"between": "Cu1 and Cu2", "length_Å": 2.57, "direction": "along ⟨012⟩", "saddle_above_the_lowest_form_eV": 0.78}, {"between": "Cu2 and Cu2", "length_Å": 2.55, "direction": "in the ac plane", "saddle_above_the_lowest_form_eV": 0.93}, {"between": "Cu1 and Cu2", "length_Å": 2.57, "saddle_above_the_lowest_form_eV": 0.95}, {"between": "Cu1 and Cu2", "length_Å": 2.6, "direction": "along ⟨012⟩", "saddle_above_the_lowest_form_eV": 0.97}], "energy_above_the_lowest_form_eV": {"Cu1": 0.0, "Cu2": 0.08}, "neighbours_of_the_moving_atom": {"at_the_limiting_saddle": "3 Al at 2.29 to 2.39 Å and 5 Cu at 2.45 to 2.73 Å", "nearest_other_atom_there": "Cu at 3.28 Å", "nearest_Al_there_had_they_not_moved": "2.06 to 2.28 Å", "nearest_Al_when_it_is_on_its_lattice_site": "4 at 2.58 Å"}, "size_correction_in_the_barrier_eV": 0.01, "by_the_learned_potential_alone": {"barrier_in_all_three_directions_eV": 1.01, "energies_along_the_limiting_hop_without_size_correction_eV": [0.0, 0.29, 0.77, 1.0, 0.83, 0.37, 0.08], "limiting_hop_bows_by_Å": 0.2}}, "structure": {"origin_choice": 2, "cell": {"a": 4.189, "b": 5.119, "c": 4.492}, "sites": [["Cu", "2a", 0.25, 0.25, 0.1661], ["Cu", "4e", 0.25, 0.0009, 0.6627], ["Al", "2b", 0.25, 0.75, 0.1632]], "relaxed_in": "r²SCAN", "starting_structure": "a calculated one from the Materials Project"}, "ground_state": {"method": "r²SCAN", "program": "dft", "energy_above_hull_meV_per_atom": 0, "magnetic_order": "none"}, "notes_on_the_results": {"notes": ["As the potential relaxes it, without DFT, the vacancy is lowest at Cu1. It is 0.09 eV higher at Cu2.", "For the lowest vacancy, the limiting saddle, the other form and the other saddles, DFT's energy is that of a structure which the potential relaxed and DFT didn't, since DFT's forces on it were already small. Only hops between Cu's own sites were tried, though in an alloy a path through another element's may be lower.", "On the potential's vacancy and saddle, r²SCAN found forces of 0.03 eV/Å (rms), so small that the energy to be gained by relaxing was only estimated.", "The easiest path, which crosses the crystal in the ab plane, takes 0.93 eV, by a calculation that rests partly on structures which only the potential relaxed.", "In the supercell the potential has 0.92 eV for the saddle that limits its own easiest path, and on the same structures, with no atom moved, a second potential, PET-OMat, has 0.85 eV.", "The search follows a limited number of forms and hops, and can miss a lower path. Of 9 candidate hops, 6 were followed to a saddle."]}, "run_times": {"this_property": ["The learned potential PET-MAD, relaxations and nudged elastic bands for a vacancy's hops (63 atoms, at least 6 paths, minima and saddles relaxed again with 255 atoms): 96 s on 16 vCPUs (Intel Xeon).", "The learned potential PET-MAD, finite-difference Hessian to precondition DFT's steps, 6 runs (63 atoms): 52 to 73 s each on 4 vCPUs (AMD EPYC), summing to 5.8 min.", "r²SCAN single point, 6 runs (63 atoms, 72 k-points): 73 s to 2.3 min each on 16 vCPUs (AMD EPYC), summing to 11 min.", "Together these used 3.9 vCPU-hours."]}}